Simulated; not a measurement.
{"formula": "Y2CuAuAl6", "space_group": "P4mm", "property": "electron–phonon coupling and superconductivity", "method": {"name": "Harmonic phonons and their coupling to the electrons by linear response in PBEsol, with spin–orbit coupling, and then the isotropic Eliashberg equations, with an assumed μ* of 0.13, the conventional value (arXiv:cond-mat/9604124), which we take at the phonons' root mean square energy", "program": "dft", "known_error": "In our tests on 11 heavy superconductors it gave 0.4 to 3.4 times the measured transition temperatures, and typically 0.8 times."}, "notes": ["The mesh of phonons stands for a supercell 12 Å wide. The electrons' smearing of 0.4 eV, with which the phonons were calculated, can hide a weak charge-density wave. For the sums over the Fermi surface, the phonons and their coupling were interpolated onto a much denser mesh.", "With an eighth of the points on the mesh for the Fermi surface, λ comes out within 1%. The full mesh's density of states is within 3% of the converged one. The phonons' own mesh wasn't refined. At q = (0, 0, 0.5), q = (0.5, 0, 0.5) and q = (0.5, 0.5, 0.5) in the reciprocal axes of the cell that is given, where a distortion would double the primitive cell, the phonons are merely interpolated, so an instability there could be missed.", "A transition temperature of zero means that none was found down to 0.1 K.", "It's in PBEsol since we don't run r²SCAN's linear response with spin–orbit coupling."], "caution": "Some of these results are doubtful; see the notes after them.", "structure": {"cell": {"a": 4.148, "c": 10.906}, "sites": [["Y", "1a", 0, 0, 0], ["Y", "1b", 0.5, 0.5, 0.4854], ["Cu", "1a", 0, 0, 0.3635], ["Au", "1b", 0.5, 0.5, 0.8676], ["Al", "1a", 0, 0, 0.578], ["Al", "1b", 0.5, 0.5, 0.092], ["Al", "2c", 0.5, 0, 0.2456], ["Al", "2c", 0.5, 0, 0.732]], "relaxed_in": "r²SCAN", "starting_structure": "a guess, made by putting other elements into another crystal's structure, and relaxing or resizing it with learned potentials"}, "values": {"electron_phonon_coupling_lambda": 0.25, "lambda_by_the_element_that_moves": {"Y": 0.07, "Cu": 0.02, "Au": 0.05, "Al": 0.1}, "three_lowest_branches_share_of_lambda_percent": 26, "most_strongly_coupled_share_of_the_zone_that_gives_half_of_lambda_percent": 39, "superconducting_temperature_K": 0.0, "superconducting_temperature_at_other_mu_star_K": {"0.10": 0, "0.16": 0}, "superconducting_temperature_anisotropic_K": 0.0, "sommerfeld_coefficient_with_phonon_enhancement_mJ_per_K2_per_mol_of_formula_units": 7.6, "states_of_both_spins_at_fermi_level_per_eV_per_atom": 0.26, "plasma_energy_eV": 4.0, "root_mean_square_fermi_speed_1e6_m_per_s": 0.66, "coupling_weighted_logarithmic_mean_phonon_energy_meV": 15, "coupling_weighted_root_mean_square_phonon_energy_meV": 22, "lambda_times_mean_square_phonon_energy_meV2": 120, "phonon_energy_below_which_half_of_lambda_lies_meV": 14, "highest_phonon_energy_meV": 49}, "ground_state": {"method": "r²SCAN", "program": "dft", "energy_above_hull_meV_per_atom": 1, "magnetic_order": "none"}, "notes_on_the_results": {"notes": ["The values aren't for the structure given, but for the one to which it relaxes again in PBEsol without spin–orbit coupling, where its volume is 1.4% smaller."]}, "run_times": {"this_property": ["PBEsol single point, 2 runs (10 atoms): 9 s (64 k-points) and 38 s (486 k-points) on 4 vCPUs (Intel Xeon).", "PBEsol relaxation (10 atoms, 196 k-points, 5 steps): 25 s on 4 vCPUs (Intel Xeon).", "PBEsol+SOC DFPT electron–phonon coupling with its ground state, Boltzmann resistivity and Eliashberg equations (10 atoms, 216 k-points, 8-point q-mesh, 4,096-point fine k- and q-mesh): 85 min on 60 vCPUs (AMD EPYC).", "Together these used 85 vCPU-hours."]}}